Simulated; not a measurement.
{"formula": "Ni12SnB5", "space_group": "Immm", "property": "optical response and colour of a metal", "method": {"name": "r²SCAN", "program": "dft", "known_error": "In our tests on 21 metals, its reflectance near 633 nm missed the measured one by 4 percentage points in the median, but by 19 to 28 in copper, TiN and AuAl₂, and in an earlier test by 38 in VN."}, "notes": ["The spectrum is that of independent particles, without local fields or spin–orbit coupling. The free electrons' damping isn't calculated, but taken as 0.1 eV. The transitions between bands are smeared by 0.1 eV, and their lifetimes, which would smooth peaks and dips, are left out.", "A reflectance is a flat surface's at normal incidence, and the colour is that of its mirror reflection in daylight. They and ε are means over polarisations. The film is free-standing and has that mean ε, and the sunlight is AM1.5G. The sphere is far smaller than the wavelength, and a value for a range is a mean over photon energy.", "The lowest plasmon is taken as the first energy at which ε₁ rises through zero with an ε₂ under 2, or under 5 if that zero is sharp. The strongest peak of energy loss can lie far higher. Over 8 eV ε₁ often grazes zero, so the plasmon can be many eV wide, and another zero could have counted. Its energy hasn't been tested against measurement."], "structure": {"cell": {"a": 6.72, "b": 6.748, "c": 7.616}, "sites": [["Ni", "8l", 0, 0.1852, 0.2839], ["Ni", "8m", 0.3186, 0, 0.18], ["Ni", "8n", 0.2185, 0.3211, 0], ["Sn", "2a", 0, 0, 0], ["B", "2c", 0.5, 0.5, 0], ["B", "4h", 0, 0.3549, 0.5], ["B", "4j", 0.5, 0, 0.3841]], "relaxed_in": "r²SCAN", "starting_structure": "a calculated one from the Alexandria database"}, "values": {"unscreened_plasma_energy_of_free_electrons_eV": 2.82, "least_unscreened_plasma_energy_over_polarisations_eV": 2.58, "polarisation_of_plasmon_and_onset": "along b", "lowest_plasmon_eV": 18.24, "interband_onset_eV": null, "reflectance_percent": {"450 nm": 53, "550 nm": 58, "633 nm": 61, "650 nm": 61}, "permittivity_at_633_nm": {"ε1": -6.7, "ε2": 20}, "interband_ε2": {"0.5 eV": 119, "0.75 eV": 74, "1 eV": 44, "1.25 eV": 31, "1.5 eV": 26, "2 eV": 20, "3 eV": 9.4, "5 eV": 7.7}, "plasmonic_quality_−ε1/ε2_at_633_nm": 0.33, "colour_CIELAB": {"L*": 81, "a*": -1, "b*": 5, "C*": 5}, "sunlight_absorbed_by_an_opaque_piece_percent": 37, "daylight_through_a_10_nm_film_percent": 25, "width_of_hyperbolic_range_eV": 0.0, "absorption_of_a_small_sphere_in_water_um2_per_um3": {"400 to 700 nm": 20, "700 to 1350 nm": 4.8}, "mean_interband_ε2_from_800_to_2500_nm": 54}, "ground_state": {"method": "r²SCAN", "program": "dft", "energy_above_hull_meV_per_atom": 87, "magnetic_order": "none"}, "notes_on_the_results": {"notes": ["The free electrons' plasma energy is 2.82 eV (2.7 along a, 3.2 along b and 2.6 along c). The plasmon is given for light polarised along b, where the crystal conducts best. That polarisation's ε₁ first rises through zero at 3.30 eV, but with an ε₂ of 6.9 that is too damped to count as a plasmon. The lowest zero that is sharp, or has little loss, is the plasmon at 18.24 eV.", "For light polarised along b, the ε₂ of the transitions between bands is already over 1 at 0.3 eV, the lowest energy that is looked at, so no onset is given. A clear window, in which it stays under 1 just above the plasmon, is looked for only where the plasmon lies under 5 eV.", "At 633 nm, depending on the polarisation, it reflects 59% along a, 57% along b and 65% along c, a contrast of 8 points.", "The absorption of a small sphere of it in water has no strong, clear peak between 0.5 and 5 eV, but rises to 50 μm² per μm³ by 5 eV. The sphere's plasmon needs ε₁ near −3.5 and a small ε₂.", "From 5.36 eV to 7.27 eV, ε₁ is negative for one polarisation and positive for another, and that is the widest of several such stretches. But to count as hyperbolic it has to be larger in size than ε₂ in both, and no such range is 0.05 eV wide. Within that stretch it comes nearest at 6.44 eV, where ε is −1.4 + 5.7i along a, 1.7 + 6.3i along b and 0.11 + 5.5i along c."]}, "run_times": {"this_property": ["r²SCAN single point with independent-particle optics (18 atoms, 7×7×7 k-mesh, 245 bands, k·p interpolation between the k-points): 46 s on 16 vCPUs (AMD EPYC)."]}}